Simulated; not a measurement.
{"what": "The passage of one K atom through monolayer 1H-MoS₂ with one Mo vacancy.", "series": ["Metals through monolayer 1H-MoS₂ with one Mo vacancy (the metal changes)", "K through openings in monolayer 1H-MoS₂ (the opening changes)", "K through sheets with one metal vacancy (the sheet changes)"], "method": "Plane-wave PAW DFT in our DFT code, with a smooth cutoff about 450 eV, Gaussian smearing of 0.01 eV, a dipole correction and a search for lower electronic states at each minimum and top. Structures, and every value that names no other method, are from r²SCAN+rVV10 on Γ alone, at its own lattice constant. The values of HSE06+rVV10, rev-vdW-DF2, RPBE are single points at those structures, and not their own minima or saddles. HSE06's rVV10 has our DFT code's own fitted damping. RPBE has no dispersion. Each value under energies includes the change that r²SCAN+rVV10 gave on a Γ-centred 3×3 k-mesh. The periodic cell is neutral, with one guest, and the sheet free-standing, with no substrate, metal film or field. Energies are static, with no zero-point or thermal terms, and with collinear spin and no spin–orbit coupling.", "search": "The learned potential PET-MAD-S 1.6 proposed the structures: it dropped the atom on up to ten spots of each face (or of one, where they're alike) and put it at 16 random places in the sheet, all within 2.4 Å of the defect's middle, and relaxed 4 ways through, of which 1 had its minima relaxed in DFT. The minima and tops given here were then relaxed in r²SCAN+rVV10, with every atom free and the cell fixed, the tops by a climbing elastic band. The atom was also dropped into the widest channel in r²SCAN+rVV10 itself. The path is the lowest over all those hops, which may be joined through copies by symmetry. Hops that looked far lower than the highest weren't climbed. No path was tried on which the atom stays behind in place of one of the sheet's, so a lower route may exist.", "lab_check": "The barriers are unchecked, as we found no measured one for a metal's passage through a known opening. Against related measurements, mostly on supported sheets or bulk crystals, r²SCAN+rVV10 missed two of our marks. Taking a top under the free atom's energy plus 0.3 eV as passable, it gave 4 of 5 reported outcomes (3 of them inferred with DFT's help), but not the only one that was blocked, Au at bilayer silica. For K on graphene it gave a binding 46% (0.46 eV) stronger, and a height just over 7% lower, than those on graphite, against marks of 25% and 7%. It met our marks on 6 bond lengths in graphene's holes (1.2% off on average; 4 are EXAFS fits of N-doped carbon powders) and on adatoms' sites and magnetism (5 of 6 right, but not Co's site).", "known_errors": "The search can miss a lower path or minimum. A second one, with other random starts and twice the effort, moved 5 of 58 random cases' barriers by over 0.1 eV: one down by 0.4 eV (53%), and four up by 8 to 14%. Another learned potential led DFT to a barrier over 0.1 eV lower in 2 of 27 (by 4 to 5%), and to such a deeper minimum in 1 of 28 (by 7% of its binding). Cells about twice as large moved 10 barriers by 0.05 eV on average (1.5% of their mean, but 45% of the smallest), and their binding energies by up to 7%, though the cases that depend most on the k-mesh weren't among them. In 4 cases VASP, on the same structures, differed by up to 0.02 eV in the barrier (at most 8%) and up to 0.13 eV in the binding energy (29% of that one).", "definitions": "A minimum counts if the guest has pulled none of the sheet's atoms from its place and lies within 3.2 Å of the defect's axis, or else only where no other was found. A landing is the lowest such one that an atom dropped from that side relaxed into, which can lie within the sheet, or at which the proposed paths stopped at over 2.1 Å from the middle on that side, if the way from there has the same top. A barrier is the path's top over that landing, so it leaves out the energy to get away again afterwards. The binding energy is the free atom's and the empty sheet's, less that of the deepest minimum that counts, which needn't lie on the path. A height is over the sheet's middle plane, as that lies about the atom. The solid metal is bcc K.", "empty_sheet": {"cell": "Mo26S54", "unstrained_lattice_constant_A": 3.172, "faces_are_alike": true, "widest_straight_channel_radius_to_the_nuclei_A": 1.92, "cell_moment_muB": {"r²SCAN+rVV10": 0.0, "HSE06+rVV10": 0.0, "rev-vdW-DF2": 0.0, "RPBE": 0.0}, "highest_filled_and_lowest_empty_level_from_the_upper_vacuum_eV": {"r²SCAN+rVV10": [-5.96, -5.46], "HSE06+rVV10": [-6.27, -5.38]}, "about": "This is the lowest form that was found from starts near the plain cut. One whose atoms have hopped to other sites could be lower.", "largest_move_as_the_opening_relaxed_A": 0.09}, "free_atom_moment_muB": {"r²SCAN+rVV10": 1.0, "HSE06+rVV10": 1.0, "rev-vdW-DF2": 1.0, "RPBE": 1.0}, "energies": {"barrier_from_above_eV": {"r²SCAN+rVV10": 2.76, "HSE06+rVV10": 2.41, "rev-vdW-DF2": 2.62, "RPBE": 2.9}, "binding_energy_eV": {"r²SCAN+rVV10": 3.59, "HSE06+rVV10": 3.69, "rev-vdW-DF2": 3.2, "RPBE": 2.84}, "top_over_the_free_atom_eV": {"r²SCAN+rVV10": -0.83, "HSE06+rVV10": -1.28, "rev-vdW-DF2": -0.58, "RPBE": 0.06}, "deepest_minimum_over_the_solid_metal_eV": {"r²SCAN+rVV10": -2.67}, "top_over_the_solid_metal_eV": {"r²SCAN+rVV10": 0.09}, "deepest_minimum_over_an_adatom_on_the_perfect_sheet_eV": {"r²SCAN+rVV10": -1.65, "HSE06+rVV10": -1.78, "rev-vdW-DF2": -1.58, "RPBE": -1.62}, "top_over_an_adatom_on_the_perfect_sheet_eV": {"r²SCAN+rVV10": 1.11, "HSE06+rVV10": 0.63, "rev-vdW-DF2": 1.04, "RPBE": 1.28}}, "agreement": {"barrier_from_above": "The 4 functionals span 0.49 eV (18% of r²SCAN+rVV10's value), and agree on the sign.", "binding_energy": "The 4 functionals span 0.85 eV (24% of r²SCAN+rVV10's value), and agree on the sign.", "top_over_the_free_atom": "The 4 functionals span 1.34 eV (161% of r²SCAN+rVV10's value), and differ in sign."}, "rates": {"about": "log₁₀ of the passages a second of an atom at the upper landing, by Arrhenius's law with an assumed, and not calculated, attempt frequency of 10¹³ per second. It leaves out getting away on the far side, and the atom's leaving by easier ways.", "at_100_C": {"r²SCAN+rVV10": -24.3, "HSE06+rVV10": -19.5, "rev-vdW-DF2": -22.4, "RPBE": -26.2, "spread_in_decades": 6.6}, "at_400_C": {"r²SCAN+rVV10": -7.7, "HSE06+rVV10": -5.0, "rev-vdW-DF2": -6.6, "RPBE": -8.7, "spread_in_decades": 3.7}}, "landing_from_above": {"height_A": 3.91, "nearest_neighbours_A": {"S": [3.05, 3.05, 3.06]}, "guest_hirshfeld_moment_muB": 0.0, "guest_bader_charge_e": 0.9, "largest_move_of_a_sheet_atom_A": 0.12, "cell_moment_muB": {"r²SCAN+rVV10": 1.0, "HSE06+rVV10": 1.0, "rev-vdW-DF2": 1.0, "RPBE": 1.0}, "highest_filled_and_lowest_empty_level_from_the_upper_vacuum_eV": {"r²SCAN+rVV10": [-4.72, -4.42], "HSE06+rVV10": [-5.0, -4.31]}}, "top_of_the_path": {"height_A": 1.6, "nearest_neighbours_A": {"S": [2.62, 2.62, 2.62], "Mo": [3.69, 3.69, 3.72, 3.73]}, "guest_hirshfeld_moment_muB": 0.01, "guest_bader_charge_e": 0.76, "largest_move_of_a_sheet_atom_A": 0.83, "cell_moment_muB": {"r²SCAN+rVV10": 1.0, "HSE06+rVV10": 1.0, "rev-vdW-DF2": 1.0, "RPBE": 1.0}, "highest_filled_and_lowest_empty_level_from_the_upper_vacuum_eV": {"r²SCAN+rVV10": [-5.64, -5.3], "HSE06+rVV10": [-5.92, -5.2]}, "energy_of_bending_the_sheet_alone_eV": 2.29}, "path": {"about": "From above to below, in r²SCAN+rVV10, without the finer mesh. Energies count from the landing from above, and the images' include the smearing's entropy.", "steps": [{"minimum_eV": 0.0, "height_A": 3.91, "nearest_neighbours_A": {"S": [3.05, 3.05, 3.06]}}, {"hop": "climbed", "top_eV": 2.78, "images_height_A": [3.91, 3.6, 3.03, 2.38, 1.6, 0.86, 0.45], "images_eV": [0.0, 0.23, 1.05, 2.19, 2.78, 2.54, 2.46], "images_cell_moment_muB": [1.0, 1.0, 1.0, 1.0, 1.0, 1.0, 1.0]}, {"minimum_eV": 2.46, "height_A": 0.45, "nearest_neighbours_A": {"S": [2.68, 2.68, 2.68, 2.85, 2.87, 2.88], "Mo": [3.32, 3.32, 3.35, 3.36, 3.37, 3.37]}}, {"hop": "climbed", "top_eV": 2.47, "images_height_A": [0.45, 0.33, -0.0, -0.18, -0.45], "images_eV": [2.46, 2.46, 2.47, 2.47, 2.46], "images_cell_moment_muB": [1.0, 1.0, 1.0, 1.0, 1.0]}, {"minimum_eV": 2.46, "height_A": -0.45, "nearest_neighbours_A": {"S": [2.68, 2.68, 2.68, 2.85, 2.87, 2.88], "Mo": [3.32, 3.32, 3.35, 3.36, 3.37, 3.37]}}, {"hop": "a copy of another by symmetry", "top_eV": 2.78, "images_height_A": [-0.45, -0.86, -1.6, -2.38, -3.03, -3.6, -3.91], "images_eV": [2.46, 2.54, 2.78, 2.19, 1.05, 0.23, 0.0], "images_cell_moment_muB": [1.0, 1.0, 1.0, 1.0, 1.0, 1.0, 1.0]}, {"minimum_eV": 0.0, "height_A": -3.91, "nearest_neighbours_A": {"S": [3.05, 3.05, 3.06]}}], "crosses_this_far_from_the_axis_A": 0.0}, "structures": {"about": "Cartesian positions in Å, from r²SCAN+rVV10, of the guest and of 24 of the sheet's atoms about its way.", "cell": [[14.276, 8.242, 0.0], [-14.276, 8.242, 0.0], [0.0, 0.0, 17.0]], "empty": ["Mo 3.17 -0.05 0.00", "S 4.79 -0.93 1.55", "S 4.79 -0.93 -1.55", "S -3.13 1.81 1.54", "S -3.13 1.81 -1.54", "S 1.66 -0.96 1.57", "S 1.66 -0.96 -1.57", "Mo -1.54 2.77 0.00", "S 0.00 1.92 1.57", "S 0.00 1.92 -1.57", "Mo 1.54 2.77 0.00", "S 3.13 1.81 1.55", "S 3.13 1.81 -1.55", "S 1.59 4.61 1.55", "S 1.59 4.61 -1.55", "Mo -1.63 -2.72 0.00", "S 0.00 -3.61 1.55", "S 0.00 -3.61 -1.55", "Mo 1.63 -2.72 0.00", "S 3.20 -3.68 1.55", "S 3.20 -3.68 -1.55", "Mo -3.17 -0.05 0.00", "S -1.66 -0.96 1.57", "S -1.66 -0.96 -1.57"], "landing_from_above": ["K -0.04 -0.03 3.93", "Mo 3.19 -0.02 0.04", "S 4.81 -0.94 1.56", "S 4.78 -0.92 -1.54", "S -3.13 1.79 1.53", "S -3.12 1.80 -1.54", "S 1.70 -0.98 1.61", "S 1.62 -0.93 -1.49", "Mo -1.52 2.79 0.01", "S 0.00 1.97 1.62", "S 0.00 1.85 -1.47", "Mo 1.58 2.77 0.04", "S 3.17 1.83 1.58", "S 3.14 1.81 -1.52", "S 1.60 4.64 1.57", "S 1.59 4.60 -1.54", "Mo -1.66 -2.74 -0.03", "S -0.01 -3.60 1.52", "S 0.00 -3.60 -1.55", "Mo 1.66 -2.71 0.00", "S 3.22 -3.69 1.55", "S 3.21 -3.68 -1.56", "Mo -3.21 -0.06 -0.02", "S -1.71 -0.99 1.55", "S -1.72 -0.99 -1.59"], "top_of_the_path": ["K 0.02 0.01 1.88", "Mo 3.31 -0.07 0.22", "S 5.01 -0.99 1.58", "S 4.73 -0.91 -1.52", "S -3.18 1.81 1.63", "S -3.05 1.77 -1.43", "S 2.28 -1.31 1.99", "S 1.53 -0.89 -1.08", "Mo -1.56 2.91 0.16", "S 0.00 2.63 1.99", "S 0.00 1.76 -1.07", "Mo 1.60 2.90 0.22", "S 3.22 1.86 1.70", "S 3.06 1.77 -1.37", "S 1.65 4.84 1.58", "S 1.57 4.55 -1.52", "Mo -1.74 -2.82 0.10", "S -0.02 -3.65 1.62", "S 0.01 -3.52 -1.43", "Mo 1.74 -2.81 0.16", "S 3.35 -3.83 1.57", "S 3.19 -3.65 -1.55", "Mo -3.31 -0.10 0.11", "S -2.25 -1.30 1.87", "S -1.67 -0.96 -1.31"]}, "run_times": ["relaxation with r²SCAN+rVV10 in our DFT code (3 atoms): 6 s on 8 vCPUs (AMD EPYC).", "starting structures, relaxed by the learned potential PET-MAD-S 1.6 (80 atoms): 63 s on 4 vCPUs (AMD EPYC).", "r²SCAN+rVV10 relaxations in our DFT code, with searches for lower electronic states, 26 runs (80 to 81 atoms): 99 to 829 s each on 16 vCPUs (AMD EPYC, Intel Xeon).", "a search for resting places and paths, by the learned potential PET-MAD-S 1.6 (81 atoms): 1,730 s on 8 vCPUs (AMD EPYC).", "r²SCAN+rVV10 climbing elastic band in our DFT code, with a search for lower electronic states at its top, 2 runs (81 atoms): 973 to 2,007 s each on 16 vCPUs (AMD EPYC).", "single points in our DFT code, with searches for lower electronic states, by r²SCAN+rVV10, rev-vdW-DF2, RPBE, 4 runs (1 to 81 atoms): 61 to 1,106 s each on 16 vCPUs (AMD EPYC).", "HSE06+rVV10 single point in our DFT code, started from r²SCAN+rVV10's, with searches for lower electronic states, 4 runs (1 to 81 atoms): 13 to 50 s each on one H200.", "single points in our DFT code, with searches for lower electronic states, by r²SCAN+rVV10 (80 atoms): 154 s on 16 vCPUs (AMD EPYC).", "r²SCAN+rVV10 relaxation of the solid metal in our DFT code (1 atoms): 17 s on 8 vCPUs (AMD EPYC)."]}